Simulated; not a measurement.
{"subject": "Segregation of Si in place of Al to the Σ5 (210)[001] symmetric tilt boundary of NiAl (CsCl type)", "series": ["Guests in place of Al at the Σ5 (210)[001] symmetric tilt boundary of NiAl (CsCl type), in which the guest changes", "Si in place of Al at the grain boundaries of NiAl (CsCl type), in which the boundary changes"], "method": "Plane-wave PAW r²SCAN, at a cutoff of 480 eV, with no spin–orbit coupling, zero-point energy or entropy. The periodic cell has 176 sites and one guest for every 0.73 nm² of the boundary, 8.6 Å from its images. Its size is fixed, and its second boundary, whose atoms are held, is 14.4 Å away. The learned potential PET-MAD proposed forms at the boundary from 42 starts. r²SCAN relaxed 6 of those forms, mostly the likeliest to be lowest. The perfect crystal, in a cell of 128 sites, was searched likewise. Throughout, the perfect crystal included, the guest replaces one Al atom. It may prefer another sort of site, which isn't compared here. A guest beside a vacancy wasn't tried, and a large one may lie lower there. Relaxations ran to 0.015 eV/Å, looser than the program's default, on 5 k-points with a Gaussian smearing of 0.25 eV. Each energy is a single point on 27 k-points, at a smearing of 0.15 eV, with a search for lower electronic states, extrapolated to no smearing. In those the program solves a few k-points and interpolates to the rest, which isn't its default, and the search's trials take a coarser mesh. The other cells' meshes are about as dense. The other methods are such single points on r²SCAN's lowest structures, scaled to their own volume of NiAl: PBEsol (360 eV, lengths × 0.9993) and RPBE (360 eV, lengths × 1.0186). Neighbours are an element's atoms up to 1.25 times as far as its nearest. A segregation energy is a form's energy less that of the guest's lowest form in the perfect crystal, so a negative one means that the boundary binds it. Whether the guest would dissolve or precipitate isn't tested.", "known_errors": "In our tests on 6 cases in conducting compounds, twice the area moved the lowest segregation energy by 0.03 eV on average (3% of the mean size, and at most 0.05 eV), and the change in the work of separation by 0.02 eV on average (2% of the mean size, and at most 0.03 eV). Harder searches on other potentials found a form over 0.05 eV lower, in the bulk or at the boundary, in 1 of 20 random cases, and on the faces in 1 of 20. The wider cells were of NiAl, RuAl and TiN, the searches were in those, ZrN and TaN, and neither had a silicide or an antisite.", "lab_check": "Too few measurements could be compared to pass or fail our segregation energies in conducting compounds. Against the only one, a loosely measured free energy in NiAl, r²SCAN bound the guest too strongly, by 438% of the measured size.", "clean_boundary": {"method": "r²SCAN", "crystal": "CsCl type", "sigma": 5, "disorientation_deg": 36.87, "energy_J_m2": 1.189, "excess_volume_A": 0.34, "work_of_separation_J_m2": 3.28, "roomiest_hole_radius_A": 1.98, "roomiest_hole_radius_in_the_bulk_A": 1.6, "repeat_in_coincidence_cells": 1, "found_by": "A search of 932 trials on interatomic potentials, ranked by the learned PET-MAD, varied the grains' slide, the boundary's number of atoms and its repeat, at the crystal's composition. r²SCAN relaxed the lowest candidates, and this is the lowest of those that ended soundly, or the simplest that ties with it."}, "in_the_perfect_crystal": [{"form": "in place of Al", "r²SCAN": {"site_without_the_guest": {"neighbours": "8 Ni at a mean 2.48 Å and 6 Al at a mean 2.86 Å", "Voronoi_volume_A3": 11.7}, "guest_to_neighbours_A": {"Ni": [2.4, 2.4, 2.4, 2.4, 2.4, 2.4, 2.4, 2.4], "Al": [2.89, 2.89, 2.89, 2.89, 2.89, 2.89]}, "guest_Voronoi_volume_A3": 11.0, "largest_move_of_the_host_A": 0.08, "guest_Bader_charge_e": 0.16}}], "at_the_boundary": [{"form": "in place of Al, 2.1 Å from the plane", "such_places_per_nm2": 5.45, "r²SCAN": {"site_without_the_guest": {"neighbours": "8 Ni at a mean 2.46 Å and 7 Al at a mean 3.09 Å", "Voronoi_volume_A3": 11.9}, "guest_to_neighbours_A": {"Ni": [2.32, 2.32, 2.39, 2.39, 2.39, 2.4, 2.42, 2.42], "Al": [2.85, 2.89, 2.89, 2.91, 3.05]}, "guest_Voronoi_volume_A3": 11.0, "largest_move_of_the_host_A": 0.11, "guest_Bader_charge_e": 0.27, "segregation_energy_eV": -0.28}}, {"form": "in place of Al, 0.8 Å from the plane (the roomiest site)", "such_places_per_nm2": 5.45, "r²SCAN": {"site_without_the_guest": {"neighbours": "6 Ni at a mean 2.47 Å and 8 Al at a mean 3.08 Å", "Voronoi_volume_A3": 13.7}, "guest_to_neighbours_A": {"Ni": [2.31, 2.34, 2.34, 2.39, 2.39, 2.49], "Al": [2.82, 2.86, 2.86, 2.95, 3.07, 3.07]}, "guest_Voronoi_volume_A3": 12.8, "largest_move_of_the_host_A": 0.16, "guest_Bader_charge_e": 0.08, "segregation_energy_eV": -0.26}}, {"form": "in place of Al, 3.4 Å from the plane (the tightest site)", "such_places_per_nm2": 5.45, "r²SCAN": {"site_without_the_guest": {"neighbours": "8 Ni at a mean 2.46 Å and 6 Al at a mean 2.87 Å", "Voronoi_volume_A3": 11.5}, "guest_to_neighbours_A": {"Ni": [2.29, 2.29, 2.36, 2.36, 2.44, 2.44, 2.46, 2.46], "Al": [2.81, 2.83, 2.89, 2.89, 2.92, 3.04]}, "guest_Voronoi_volume_A3": 10.8, "largest_move_of_the_host_A": 0.1, "guest_Bader_charge_e": 0.24, "segregation_energy_eV": -0.2}}, {"form": "in place of Al, 3.5 Å from the plane", "such_places_per_nm2": 5.45, "r²SCAN": {"site_without_the_guest": {"neighbours": "8 Ni at a mean 2.46 Å and 6 Al at a mean 2.88 Å", "Voronoi_volume_A3": 11.5}, "guest_to_neighbours_A": {"Ni": [2.34, 2.34, 2.36, 2.36, 2.41, 2.41, 2.41, 2.41], "Al": [2.86, 2.86, 2.88, 2.88, 2.95, 3.0]}, "guest_Voronoi_volume_A3": 10.8, "largest_move_of_the_host_A": 0.09, "guest_Bader_charge_e": 0.22, "segregation_energy_eV": -0.15}}, {"form": "in place of Al, 1.9 Å from the plane", "such_places_per_nm2": 5.45, "r²SCAN": {"site_without_the_guest": {"neighbours": "7 Ni at a mean 2.51 Å and 7 Al at a mean 2.95 Å", "Voronoi_volume_A3": 13.3}, "guest_to_neighbours_A": {"Ni": [2.35, 2.35, 2.4, 2.41, 2.45, 2.45, 2.64], "Al": [2.88, 2.88, 2.93, 2.95, 3.0, 3.14, 3.14]}, "guest_Voronoi_volume_A3": 12.6, "largest_move_of_the_host_A": 0.09, "guest_Bader_charge_e": 0.05, "segregation_energy_eV": 0.03}}, {"form": "in place of Al, 0.8 Å from the plane", "such_places_per_nm2": 5.45, "r²SCAN": {"site_without_the_guest": {"neighbours": "6 Ni at a mean 2.48 Å and 8 Al at a mean 2.97 Å", "Voronoi_volume_A3": 13.6}, "guest_to_neighbours_A": {"Ni": [2.31, 2.31, 2.35, 2.35, 2.39, 2.39], "Al": [2.79, 2.89, 2.89, 2.92, 3.16, 3.16, 3.22, 3.22]}, "guest_Voronoi_volume_A3": 12.8, "largest_move_of_the_host_A": 0.14, "guest_Bader_charge_e": 0.18, "segregation_energy_eV": 0.03}}], "lowest_form": {"segregation_energy_eV": {"r²SCAN": -0.28, "PBEsol": -0.24, "RPBE": -0.24}, "agreement": "The methods agree on the sign. In r²SCAN, PBEsol and RPBE the boundary binds the guest. They span 0.04 eV, or 14% of the largest."}, "cohesion": {"method": "The cell is parted at the weakest cut that was found for the clean boundary (others may be as weak) by 13 Å of vacuum, with a dipole correction, and relaxed. The change in the work of separation is the guest's energy on the faces less that in its lowest form at the boundary (Rice and Wang's measure), so a positive one strengthens it and a negative one embrittles it. This is ideal brittle parting, with no plasticity, and it matters only as far as the guest gathers there. r²SCAN relaxed 4 of the potential's forms on the faces.", "lab_check": "Too few measurements could be compared to pass or fail our changes to cohesion in conducting compounds. r²SCAN had the right sign for 0 of 2 guests that mechanical tests find to strengthen NiAl's boundaries, or for 2 of 2 with the guest left where the cut finds it. No other compound was checked.", "doubts": ["Some of these results are doubtful; see the notes after them."], "with_the_guest_in_its_lowest_form_on_or_just_under_either_face": {"form": "in place of Al, 1.8 Å beneath the outermost plane of a face that ends in Al and Ni", "r²SCAN": {"site_without_the_guest": {"neighbours": "8 Ni at a mean 2.46 Å and 5 Al at a mean 2.87 Å", "Voronoi_volume_A3": 11.8}, "guest_to_neighbours_A": {"Ni": [2.26, 2.26, 2.39, 2.39, 2.39, 2.39, 2.48, 2.48], "Al": [2.8, 2.89, 2.89, 2.9, 3.03]}, "guest_Voronoi_volume_A3": 10.9, "largest_move_of_the_host_A": 0.14, "guest_Bader_charge_e": 0.3, "change_in_work_function_eV": 0.02, "segregation_energy_eV": -0.41}, "change_in_work_of_separation_eV_per_guest": {"r²SCAN": -0.13, "PBEsol": -0.15, "RPBE": -0.12}, "at_this_coverage": {"r²SCAN": {"J_m2": -0.03, "percent_of_the_clean_work": -0.9}}, "agreement": "The methods agree on the sign. In r²SCAN, PBEsol and RPBE it lowers the work of separation of the boundary. They span 0.03 eV, or 20% of the largest."}, "with_the_guest_left_where_that_cut_finds_it": "the same form", "notes_on_the_results": {"doubts": ["In r²SCAN, on the faces, the cell without the guest is magnetic, which may be an artefact."]}}, "structure": {"about": "The lowest form at the boundary, relaxed in r²SCAN, in Å, from the guest outwards. The boundary is normal to z.", "cell": [[5.728, 6.404, 0.0], [-5.728, 6.404, 0.0], [0.0, 0.0, 28.848]], "atoms": "Si 0.00 0.00 0.00; Ni -1.35 -0.69 1.75; Ni 1.36 -0.69 1.75; Ni 1.38 1.87 0.54; Ni -1.38 1.87 0.54; Ni 1.39 0.63 -1.84; Ni -1.39 0.63 -1.84; Ni 1.40 -1.90 -0.57; Ni -1.40 -1.90 -0.57; Al 0.00 -1.28 -2.55; Al 2.89 0.01 0.04; Al -2.89 0.01 0.04; Al 0.00 2.60 -1.30; Al 0.00 -2.69 1.44; Al 1.43 1.60 2.92; Al -1.43 1.60 2.92; Ni 0.00 -0.19 3.77; Al 0.00 3.74 1.41; Al -2.86 -1.26 -2.52; Al 2.86 -1.26 -2.52; Al 0.00 -3.82 -1.29; Al 0.00 1.30 -3.82; Al -2.85 2.59 -1.28; Al 2.85 2.59 -1.28; Al -2.86 -2.64 1.40; Al 2.86 -2.64 1.40; Ni 2.84 -0.20 3.74; Ni -2.84 -0.20 3.74; Ni -1.44 -3.17 -3.17; Ni 1.44 -3.17 -3.17; Ni 1.44 -4.46 0.54; Ni -1.44 -4.46 0.54; Ni -1.43 -0.62 -4.46; Ni 1.43 -0.62 -4.46; Ni -1.43 4.47 -0.58; Ni 1.43 4.47 -0.58; Ni -4.30 -0.75 1.81; Ni 4.30 -0.75 1.81; Ni -4.29 0.67 -1.89; Ni 4.29 0.67 -1.89; Ni -1.43 3.25 -3.17; Ni 1.43 3.25 -3.17; Al 1.42 -2.14 4.04; Al -1.42 -2.14 4.04; Al -2.85 1.30 -3.82; Al 2.85 1.30 -3.82; Ni 0.00 2.38 4.80; Al 4.29 1.58 2.90; Al -4.29 1.58 2.90; Al 0.00 -2.56 -5.09; Al 0.00 5.16 -2.52; Al 1.43 0.45 5.55; Al -1.43 0.45 5.55; Al 1.43 4.27 4.04; Al -1.44 4.27 4.04; Ni 2.87 2.37 4.79; Ni -2.87 2.37 4.79; Ni -4.29 -0.61 -4.45; Ni 4.29 -0.61 -4.45; Ni -1.43 1.92 -5.77; Ni 1.43 1.92 -5.77; Ni 0.00 -4.04 4.79; Ni 0.00 -1.53 6.08; Al -2.86 -2.55 -5.09; Al 2.87 -2.55 -5.09; Al 0.00 -5.10 -3.83; Al 0.00 3.85 -5.09; Al 0.00 -6.38 0.04; Al 0.00 0.01 -6.39; Ni 2.86 -1.54 6.07; Ni -2.86 -1.54 6.07; Al -2.86 0.01 -6.39; Al 2.86 0.01 -6.39; Al 4.29 0.44 5.53; Al -4.29 0.44 5.53; Ni 0.00 6.21 3.76; Ni -1.43 -1.93 -7.00; Ni 1.43 -1.93 -7.00; Ni -1.43 -4.49 -5.77; Ni 1.44 -4.49 -5.77; Ni 0.00 1.10 7.42; Al -1.43 3.00 6.74; Al 1.43 3.00 6.74; Al 1.43 -3.41 6.73; Al -1.43 -3.41 6.73; Ni 0.00 4.87 6.08; Ni -2.87 1.09 7.42; Ni 2.87 1.09 7.42; Al 0.00 2.58 -7.68; Al -1.43 -0.85 8.03; Al 1.43 -0.85 8.03; Ni -1.43 4.47 -7.00; Ni 1.43 4.47 -7.00; Ni -1.43 0.70 -8.34; Ni 1.43 0.70 -8.34; Al 0.00 -3.83 -7.68; Al -2.86 2.57 -7.68; Al 2.86 2.58 -7.68; Al 0.00 -1.28 -8.87; Al 0.00 -6.39 -6.39; Ni 0.00 -2.75 8.64; Ni 0.00 -5.32 7.41; Al -4.29 -0.85 8.03; Al 4.29 -0.85 8.03; Ni 0.00 3.65 8.64; Ni -4.29 0.70 -8.34; Ni 4.30 0.70 -8.34; Al -2.86 -1.28 -8.87; Al 2.87 -1.28 -8.87; Ni -2.86 -2.75 8.64; Ni 2.86 -2.75 8.64; Al -1.43 1.72 9.33; Al 1.43 1.72 9.33; Ni 0.00 -0.22 9.97; Ni -1.43 -3.20 -9.62; Ni -1.43 3.20 -9.62; Ni 1.44 -3.20 -9.62; Ni 1.43 3.20 -9.62; Al 0.00 5.12 -8.87; Ni -2.86 -0.22 9.97; Ni 2.87 -0.22 9.97; Al 0.00 1.31 -10.38; Al -1.43 -4.69 9.33; Al 1.43 -4.69 9.33; Ni -1.43 -0.64 -10.66; Ni 1.44 -0.64 -10.66; Al -2.86 1.31 -10.38; Al 2.87 1.31 -10.38; Al -1.43 -2.14 10.59; Al 1.43 -2.14 10.59; Ni 0.00 2.32 11.25; Al -1.43 4.26 10.59; Al 1.43 4.26 10.59; Ni -4.29 -0.64 -10.66; Ni 4.30 -0.64 -10.66; Al 0.00 -5.10 -10.38; Ni 0.00 6.18 9.97; Al 0.00 -2.42 -11.52; Ni -2.86 2.32 11.25; Ni 2.87 2.32 11.25; Ni 0.00 -4.08 11.25; Al -1.43 0.42 11.90; Al 1.43 0.42 11.90; Al -2.86 -2.42 -11.52; Al 2.87 -2.42 -11.52; Al 0.00 3.98 -11.52; Ni 0.00 -0.10 -12.61; Ni 0.00 -1.49 12.53; Al -4.29 0.42 11.90; Al 4.30 0.42 11.90; Ni -2.86 -0.10 -12.61; Ni 2.87 -0.10 -12.61; Ni -2.86 -1.49 12.53; Ni 2.87 -1.49 12.53; Al -1.43 1.81 -13.01; Al 1.43 1.81 -13.01; Ni 0.00 4.91 12.53; Al -1.43 2.98 13.13; Al 1.43 2.98 13.13; Al -1.43 -3.42 13.13; Al 1.43 -3.42 13.13; Al -1.43 -4.59 -13.01; Al 1.44 -4.59 -13.01; Ni 0.00 1.09 13.84; Ni 0.00 6.31 -12.61; Ni 0.00 -2.78 -13.88; Ni -2.86 1.09 13.84; Ni 2.87 1.09 13.84; Ni 0.00 3.63 -13.88; Ni -2.86 -2.78 -13.88; Ni 2.87 -2.77 -13.88; Al -1.43 -0.85 -14.39; Al 1.43 -0.85 -14.39; Ni 0.00 -5.31 13.84; Al -4.29 -0.85 -14.39; Al 4.30 -0.85 -14.39"}, "run_times": ["relaxations with the learned potential PET-MAD, which propose the guest's sites, 3 runs (128 to 176 atoms): 57 to 183 s each on 16 vCPUs (AMD EPYC, Intel Xeon).", "r²SCAN relaxation, 10 runs (128 to 176 atoms): 86 to 736 s each on 8 vCPUs (AMD EPYC, Intel Xeon).", "r²SCAN single point, with a search for lower electronic states, in the DFT code, 2 runs (128 to 176 atoms): 30 to 138 s each on one H200.", "r²SCAN single point, with a search for lower electronic states, in the DFT code, 8 runs (128 to 176 atoms): 253 to 2,557 s each on 16 vCPUs (AMD EPYC, Intel Xeon).", "PBEsol stresses of the perfect crystal, for its lattice, in the DFT code (2 atoms): 5 s on 16 vCPUs (AMD EPYC).", "PBEsol single point, with a search for lower electronic states, in the DFT code, 4 runs (128 to 176 atoms): 19 to 36 s each on one H100.", "PBEsol single point, with a search for lower electronic states, in the DFT code (128 atoms): 56 s on 16 vCPUs (AMD EPYC).", "RPBE stresses of the perfect crystal, for its lattice, in the DFT code (2 atoms): 7 s on 16 vCPUs (AMD EPYC).", "RPBE single point, with a search for lower electronic states, in the DFT code, 3 runs (128 to 176 atoms): 21 to 34 s each on one H200.", "RPBE single point, with a search for lower electronic states, in the DFT code (128 atoms): 88 s on 16 vCPUs (AMD EPYC).", "PBEsol single point, with a search for lower electronic states, in the DFT code (176 atoms): 21 s on one H200.", "RPBE single point, with a search for lower electronic states, in the DFT code, 2 runs (176 atoms): 34 to 36 s each on one H100.", "r²SCAN relaxation, 6 runs (176 atoms): 11 to 18 s each on one H100.", "r²SCAN single point, with a search for lower electronic states, in the DFT code, 2 runs (176 atoms): 175 to 198 s each on one H100."]}